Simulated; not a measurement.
{"formula": "CH3ClN4O4", "space_group": "P2_1/c", "property": "relaxed structure and formation energy", "method": {"name": "r²SCAN+rVV10", "program": "dft", "known_error": "On molecular and organic crystals with hydrogen in our tests, none with a Hubbard U, it put 14 formation energies 0.1 eV per atom below their measured enthalpies, and made volumes 5% too small, on average. Its competing phases and elements may have used any of our builds. Put on one zero, their energies agreed within 0.13 meV per atom in nine of ten, but about one magnetic run in fifty ended in another state."}, "notes": ["The hull is built from a list of measured and predicted phases of these elements, in the same method. Most of those were relaxed by a learned potential and then loosely by DFT, which in a few left the potential's cell as it was.", "The formation energy leaves out zero-point energy, which matters with so much hydrogen, and in our tests those of compounds rich in N–H bonds lay 0.06 to 0.19 eV per atom below their measured enthalpies.", "The cohesive energy is relative to free atoms, and not to free molecules.", "An organic compound can lie far above the hull and still keep, since its bonds change only over high barriers.", "The groups are judged by their atoms' distances, and leave out bonds to metals.", "A label such as H1 counts that element's sites, in the structure's order.", "The formation energy is relative to graphite, H₂ molecules, N₂ molecules, Cl₂ molecules and O₂ molecules.", "Our list of phases has no other structure of this formula, so none was compared.", "In a crystal of molecules, the gap in r²SCAN+rVV10 was typically 35 to 45% narrower than by G₀W₀ in our tests."], "structure": {"cell": {"a": 4.814, "b": 7.301, "c": 15.54, "beta": 104.17}, "sites": [["C", "4e", 0.0855, 0.2153, 0.1175], ["H", "4e", 0.129, 0.7225, 0.4238], ["H", "4e", 0.134, 0.5566, 0.6673], ["H", "4e", 0.2654, 0.0198, 0.6118], ["N", "4e", 0.2168, 0.0715, 0.1605], ["N", "4e", 0.2786, 0.1529, 0.634], ["N", "4e", 0.488, 0.1149, 0.2018], ["N", "4e", 0.4743, 0.7168, 0.8146], ["Cl", "4e", 0.292, 0.2272, 0.408], ["O", "4e", 0.1081, 0.2405, 0.8198], ["O", "4e", 0.2095, 0.058, 0.4431], ["O", "4e", 0.2622, 0.1214, 0.9648], ["O", "4e", 0.4115, 0.7141, 0.0977]], "relaxed_in": "r²SCAN+rVV10", "before_relaxation": {"source": "a measured one from the Crystallography Open Database", "space_group": "P2_1/c", "cell": {"a": 4.934, "b": 7.489, "c": 15.786, "beta": 106.13}, "sites": [["C", "4e", 0.0743, 0.2085, 0.1176], ["H", "4e", 0.1058, 0.715, 0.4118], ["H", "4e", 0.1486, 0.531, 0.6596], ["H", "4e", 0.2408, 0.063, 0.6178], ["N", "4e", 0.2077, 0.068, 0.1567], ["N", "4e", 0.2607, 0.1632, 0.6339], ["N", "4e", 0.4784, 0.1096, 0.197], ["N", "4e", 0.4886, 0.7253, 0.817], ["Cl", "4e", 0.2986, 0.2186, 0.4062], ["O", "4e", 0.1082, 0.2392, 0.821], ["O", "4e", 0.2124, 0.0547, 0.4382], ["O", "4e", 0.2898, 0.1383, 0.9658], ["O", "4e", 0.4186, 0.7002, 0.1016]]}}, "values": {"formation_energy_eV_per_atom": -0.057, "energy_above_hull_meV_per_atom": 684, "cohesive_energy_eV_per_atom": 3.64, "band_gap_eV": 4.74, "gap_is_direct": false, "least_direct_gap_eV": 4.79, "density_g_per_cm3": 2.14, "volume_Å3_per_atom": 10.18, "magnetic_order": "none", "covalent_groups_of_non_metals_per_formula_unit": {"CH3N4": 1, "ClO4": 1}, "dimensions_of_bonding": 0, "is_polar": false, "nearest_neighbours_Å": {"H–N": 1.03, "C–H": 1.08, "N–N": 1.28, "Cl–O": 1.44}, "neighbours": {"C": "1 H at 1.08 Å and 2 N at 1.32 Å (N–C–N 105°)", "H1": "1 C at 1.08 Å", "H2 and H3": "1 N at 1.03 Å, facing 1 O at 1.82 to 1.88 Å (N–H···O 155 to 162°)", "N1 and N2": "1 H at 1.03 Å, 1 C at 1.32 Å and 1 N at 1.34 Å (C–N–N 110°)", "N3 and N4": "2 N at 1.28 to 1.34 Å (108° apart)", "Cl": "4 O (2 at 1.44, 1 at 1.45 and 1 at 1.46 Å)", "O1, O2, O3 and O4": "1 Cl at 1.44 to 1.46 Å"}, "lowest_mixture_of_other_formulas": [{"formula": "N2", "space_group": "P4_2/mnm", "share_of_atoms": 0.287, "formation_energy_eV_per_atom": -0.047, "structure_is_from": "the Materials Project"}, {"formula": "(H3O)Cl·2H2O", "space_group": "Cc", "share_of_atoms": 0.267, "formation_energy_eV_per_atom": -1.036, "structure_is_from": "the Materials Project"}, {"formula": "CO2", "space_group": "Pa-3", "share_of_atoms": 0.231, "formation_energy_eV_per_atom": -1.384, "structure_is_from": "the Materials Project"}, {"formula": "(H3O)NO3", "space_group": "Pna2_1", "share_of_atoms": 0.162, "formation_energy_eV_per_atom": -0.743, "structure_is_from": "the Materials Project"}, {"formula": "Cl2", "space_group": "Cmce", "share_of_atoms": 0.053, "formation_energy_eV_per_atom": -0.207, "structure_is_from": "the Materials Project"}], "energy_above_that_mixture_meV_per_atom": 684}, "measured": ["The calculation began from the structure of COD 7000352 (doi:10.1039/b811767e).", "Measured: volume 10.78 Å³/atom (200 K, diffraction)."], "notes_on_the_results": {"notes": ["DFT reaches this structure both by itself and after a learned potential has taken the relaxation's first steps. No distortion of lower symmetry was looked for, except any that an order of spins or orbitals brings, so the crystal may be unstable against one.", "Its volume ends 5% smaller than in the measured structure from which it began. The calculation leaves out thermal and zero-point expansion.", "The strongest bonds, judged by their lengths, form separate CH₃N₄ and ClO₄ groups, and the shortest contact between those is H–O at 1.82 Å. Between atoms other than H it is C–O at 2.80 Å.", "The relaxed crystal is itself among the listed phases, and the Materials Project or the COD lists a sample in its space group.", "No moments survive from a start with parallel spins.", "The band gap is indirect, from a point near k = (0.5, 0.17, 0) to Γ. The least direct gap lies at a point near k = (0.5, 0.17, 0). Here k is in the reciprocal axes of the conventional cell."]}, "run_times": {"relaxation_and_ground_state": ["The learned potential PET-MAD, first guess at the structure, which DFT may not use (52 atoms): 15 s on 4 vCPUs (Intel Xeon).", "r²SCAN+rVV10 single point, 2 runs (52 atoms, 20 k-points, spin-polarised): 10 to 27 s each on 16 vCPUs.", "r²SCAN+rVV10 relaxation, 4 runs (52 atoms): from 17 s (12 k-points, 7 steps) to 58 s (20 k-points, 14 steps) on 16 vCPUs, summing to 2.1 min.", "r²SCAN+rVV10 single point with band energies, 2 runs (52 atoms, 24 k-points): 8 s (bands at 19 k-points) and 10 s (bands at 37 k-points) on 16 vCPUs (AMD EPYC).", "Together these used 50 vCPU-minutes."]}}